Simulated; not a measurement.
{"formula": "CdGeN2", "space_group": "I-42d", "property": "point defect", "of": {"defect": "interstitial H"}, "method": {"name": "DD-RSH-CAM supercell at one k-point, with the atoms held where r²SCAN left them after a search in PBEsol, and corrected for its size", "program": "VASP 6.6.1, with our DFT code for the band gap and the permittivities, and pydefect 0.10.1 for the correction", "known_error": "Hydrogen's levels were 0.13 eV from measured ones on average in eight semiconductors."}, "notes": ["Charges from +1 to −1 were calculated, in a supercell of 64 atoms whose images lie 9.8 Å apart. There, at one mean-value k-point, away from Γ, VASP relaxed ten defect structures with PBEsol, and then, with r²SCAN, the best at each charge that the defect held. A relaxation stops, often at its first step in the second functional, once it is predicted to gain under 4 meV more in the first or 8 meV in the second, and that gain is counted. One that runs out of steps may have up to 50 meV left. The size correction (after Kumagai and Oba) uses a static permittivity of 11.3 to 12.5 by axis.", "Only its likeliest places were calculated, so a lower one may have been missed. Only the nearest neighbours are listed, so longer bonds may be left out.", "A shallow level's depth isn't the hybrid's own, since the model takes its mass and permittivity from the study in r²SCAN.", "The remaining notes are on the crystal's structure and ground state.", "The gap in r²SCAN is typically 20 to 30% too narrow, by our tests."], "caution": "Some of these results are doubtful; see the notes after them.", "values": {"host_band_gap_eV": 2.24, "stable_charges": [1, 0], "transition_levels": [{"charges": "+1/0", "above_valence_band_eV": 2.23, "below_conduction_band_eV": 0.02, "kind": "shallow donor"}]}, "structure": {"cell": {"a": 4.92, "c": 8.624}, "sites": [["Cd", "4a", 0, 0, 0], ["Ge", "4b", 0, 0, 0.5], ["N", "8d", 0.3186, 0.25, 0.125]], "relaxed_in": "r²SCAN", "starting_structure": "a calculated one from the Materials Project"}, "ground_state": {"method": "r²SCAN", "program": "our DFT code", "energy_above_hull_meV_per_atom": 10, "magnetic_order": "none"}, "notes_on_the_results": {"notes": ["VASP then ran DD-RSH-CAM on two of the defect's structures and on the perfect cell, with the atoms held. Those are the states that were stable in r²SCAN or might become so, and the hybrid hasn't tested any other charge. The valence-band top is the perfect cell's highest level, moved by r²SCAN's step from its k-point to the true top, and the gap of 2.2 eV is DD-RSH-CAM's by our DFT code. DD-RSH-CAM's share of exact exchange falls from 100% at short range to 16% at long range, which is the inverse of the crystal's electronic permittivity, and is half way between at 0.3 Å.", "As the Fermi level rises through the gap, the defect's charge goes from +1 to 0. (+1/0) is shallow: no deeper state of its electron was found, and a hydrogen-like model with a calculated band mass of 0.16 free-electron masses binds it by roughly 0.016 eV. No negative state was found to be stable in the gap.", "Counting from the valence-band top, the study from r²SCAN's energies, in HSE06's gap of 2.0 eV, has (+1/0) shallow, about 0.016 eV from the conduction-band bottom by a hydrogen-like model.", "At a charge of +1, it has 1 N at 1.05 Å.", "In DD-RSH-CAM some of the charge is in a band at a charge of 0, so that state is left out.", "These further numbers aren't settled. A state at a charge of 0 isn't counted, since some of the charge is in a band. If it is counted, then by DD-RSH-CAM's own states, at +1 and 0, (+1/0) lies 0.71 eV inside the conduction band. The energy of so spread an electron depends on the cell. At its one k-point, the perfect crystal's lowest empty level lies 1.24 eV above the conduction-band bottom, and the electron gains up to 0.31 eV by exchange with itself.", "The remaining notes are on the crystal's structure and ground state.", "The crystal lies 10 meV per atom above another structure of this formula, one from the Materials Project in space group Pna2_1."]}, "run_times": {"this_property": ["Our DFT code, r²SCAN DFPT permittivity and Born charges with their ground state (8 atoms, 200 k-points, 600-point k-mesh for the density and further k-points of its own for the field's response): 39 s on 16 vCPUs (AMD EPYC).", "Our DFT code, RPA@r²SCAN dielectric matrix at one q-point with its ground state (8 atoms, 9 k-points, 937 empty bands, 150 eV screening cutoff): 12 s on 16 vCPUs (Intel Xeon).", "Our DFT code, DD-RSH-CAM single point (8 atoms, 128 k-points): 22 s on 16 vCPUs (Intel Xeon).", "Our DFT code, DD-RSH-CAM's screened stand-in single point with band energies (8 atoms, 128 k-points, bands at 1 k-point): 41 s on 16 vCPUs (Intel Xeon).", "Our DFT code, r²SCAN single point (8 atoms, 5×5×5 k-mesh): 8 s on 4 vCPUs (AMD EPYC).", "Our DFT code, HSE06 single point with band energies (8 atoms, 128 k-points, bands at 1 k-point): 18 s on 16 vCPUs (AMD EPYC).", "Our DFT code, r²SCAN single point with band energies (8 atoms, 6×6×6 k-mesh, bands at 4 k-points): 10 s on 4 vCPUs (AMD EPYC).", "Our DFT code, r²SCAN DFPT Γ-point phonons, permittivity and Born charges with their ground state (8 atoms, 200 k-points, 600-point k-mesh for the density and further k-points of its own for the field's response): 42 s on 16 vCPUs (AMD EPYC).", "pydefect, finite-size charge corrections, 11 runs: 2 to 3 s each on 4 vCPUs, summing to 23 s.", "Its runs, timed or not, include those on the perfect crystal, and the semilocal search for the defect's structures."]}}